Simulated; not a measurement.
{"material": "amorphous SiO₂/largely crystalline HfO₂ with an oxide layer of 75% Sc and 25% Bi", "family": "dipole layers between amorphous silica and largely crystalline hafnia", "design": {"dopant": "Bi", "codopant": "Sc", "share": 75}, "added_cations_1e14_per_cm2": {"Bi": 1.81, "Sc": 5.44}, "method": "Learned potentials made this structure. NEP89 quenched the two films, and PET-MAD relaxed them, and then, with every mass set to 25 u, melted the middle of the stack at 5000 K, held it at 3200 K for 4.5 ps, cooled it to 1400 K in 9 ps and then to 100 K, and relaxed it. r²SCAN at 500 eV (PAW, Γ point, dipole correction) then relaxed it for up to 12 steps, towards 0.12 eV/Å. Atoms tagged 0 stayed where the potentials put them, and those tagged 2 moved as one body. The undoped stacks' and crystalline oxides' values were calculated beforehand in the DFT code, with the same PAW files. A threshold shift is the vacuum step of a blank, which is the same stack with a layer of HfO₂, less this stack's.", "check_against_measurements": "This method missed its check: for six elements, differences between mean shifts were 0.32 V off, where 0.25 was allowed and predicting no change gives 0.44. That supports a large change's direction, and not its size. The other quantities are unchecked. No measured shift was compared for Bi. Measured with Sc alone, in other stacks: −0.05 V for a whole film of its oxide, with fixed charge taken out (Adachi et al., ECS Transactions 11(4), 157, 2007).", "limits": "There is no silicon channel, gate metal or fixed charge, and the layer was put at the interface by hand. The potentials have no explicit long-range electrostatics. PET-MAD's energies favour large dipoles more than r²SCAN's do, so it probably exaggerates differences between layers. The slab's free faces can set its gap. The melt's height is fixed by an assumed volume for each oxide, which the added thickness mostly repeats.", "note": "This is one small glass. Its step scatters from glass to glass by 0.6 to 1.2 V, depending on the layer, so only the mean of many is a prediction. A state's shares are as the DFT code divides it among the atoms, and another division would give other shares.", "zero_of_the_shifts": "The blank only adds HfO₂ to HfO₂, which should shift nothing, yet its vacuum step lies 0.26 ± 0.05 V from that of the stack with no layer, for an unknown cause. So the zero of these shifts is unsure by about that much, and those from the blank were mostly more negative than the measured ones.", "threshold_shift_of_all_cells_V": {"mean": -0.292, "standard_error": 0.066, "cells": 126, "mean_from_the_stack_with_no_layer": -0.022}, "r2SCAN": {"vacuum_step_hafnia_less_silica_eV": -2.539, "slab_gap_eV": 3.854, "highest_filled_state_shares": {"Si": 0.03, "O": 0.96, "Hf": 0.0, "Sc": 0.01, "Bi": 0.0}, "lowest_empty_state_shares": {"Si": 0.0, "O": 0.4, "Hf": 0.56, "Sc": 0.01, "Bi": 0.03}, "threshold_shift_V": 0.622, "largest_force_left_eV_per_angstrom": 0.12, "dopants": {"Bi": {"effective_coordination_number": 3.39, "oxygen_bond_angstrom": 2.154, "share_of_its_oxygens_on_Si": 0.71, "share_of_its_oxygens_on_Hf": 0.14}, "Sc": {"effective_coordination_number": 4.66, "oxygen_bond_angstrom": 2.047, "share_of_its_oxygens_on_Si": 0.33, "share_of_its_oxygens_on_Hf": 0.67}}, "Si_O_Si_bridges": 41, "oxygens_on_one_Si": 14, "O_O_bonds": 0}, "structure_from_the_learned_potentials": {"cell_angstrom": [10.5, 10.5, 29.0], "elements": "Si Si O O Si O Si O O O O O Si O O O Si O O O O Si O O Si O O O O O Si O O O O O O Si O O Si O O O Si O O O O O O Si O Si O O O Si O Si Si O Si Si Si Si Si O Si O Si O O O O Hf O Hf O O Hf O O Hf Hf Hf O Hf Hf O Hf O O O O O O O O Hf Hf O O O Hf Hf O Hf O O O O O Hf O O Hf Hf O O O Hf O O O O O Hf O O O Hf Hf O O O O Hf Hf Hf O O O O Sc O O O O O Sc Bi O O Sc O O Sc O O Sc Bi O Sc", "tags": "11101100101010010100111100111001100011101110011100100000011110100000011022212222111112112111122221212221221222112112221111211121112221221121212111111111111111111111", "positions_angstrom": [[9.353, 6.102, 13.191], [8.139, 5.996, 10.537], [0.501, 8.808, 11.557], [8.092, 8.083, 7.817], [0.127, 2.56, 9.116], [4.996, 7.701, 15.958], [3.524, 4.917, 7.843], [3.116, 3.634, 6.898], [3.17, 8.692, 10.779], [4.098, 6.416, 5.351], [1.948, 5.008, 11.679], [0.769, 2.7, 5.922], [1.985, 9.406, 11.734], [2.774, 8.664, 6.321], [2.64, 6.227, 7.484], [7.564, 1.354, 9.795], [5.498, 5.743, 5.983], [0.147, 3.735, 10.21], [1.29, 6.825, 5.395], [4.812, 10.078, 5.915], [4.599, 0.443, 10.753], [3.315, 4.567, 10.996], [8.214, 3.462, 14.693], [9.953, 9.644, 13.944], [6.309, 0.128, 6.109], [5.06, 5.32, 7.49], [6.48, 1.755, 18.725], [5.564, 7.34, 13.36], [3.388, 4.753, 9.411], [6.863, 2.955, 7.552], [2.055, 2.389, 6.878], [5.147, 2.256, 9.142], [2.204, 9.505, 13.328], [10.346, 6.828, 7.736], [1.585, 2.335, 8.436], [8.13, 5.674, 8.83], [8.831, 2.176, 11.987], [5.047, 0.73, 14.77], [2.068, 0.265, 10.75], [6.619, 6.899, 5.927], [8.792, 1.062, 10.812], [10.099, 1.208, 9.847], [9.119, 7.308, 10.24], [3.594, 10.123, 8.35], [2.75, 7.057, 6.09], [6.693, 6.312, 11.14], [4.405, 5.46, 11.762], [5.937, 2.663, 11.586], [6.418, 1.572, 5.35], [9.166, 7.465, 5.495], [8.733, 10.095, 11.539], [3.431, 10.082, 6.744], [10.021, 4.987, 5.985], [7.791, 7.989, 6.21], [2.642, 0.963, 6.38], [6.151, 4.342, 5.376], [6.517, 0.387, 7.694], [5.642, 8.366, 14.633], [9.069, 7.614, 12.731], [3.41, 10.136, 9.986], [4.768, 2.065, 10.712], [9.66, 3.036, 7.905], [5.725, 6.024, 12.436], [9.029, 7.041, 8.656], [10.364, 6.546, 6.125], [6.956, 3.012, 5.919], [6.589, 1.735, 8.58], [8.534, 3.008, 5.523], [9.867, 3.431, 6.33], [3.61, 1.438, 14.86], [9.668, 9.097, 12.428], [7.341, 9.453, 5.657], [5.949, 7.37, 23.644], [8.341, 9.119, 21.637], [3.141, 0.369, 23.591], [5.428, 7.531, 17.975], [5.62, 2.12, 21.833], [9.758, 0.366, 22.122], [5.948, 0.37, 23.644], [3.092, 9.12, 21.634], [8.258, 5.68, 19.539], [7.051, 4.107, 19.353], [9.56, 5.631, 17.994], [2.78, 2.122, 19.587], [5.409, 3.634, 18.27], [7.093, 9.119, 23.221], [4.005, 9.084, 17.993], [8.209, 2.237, 19.537], [4.507, 7.37, 22.117], [9.385, 2.264, 17.946], [2.735, 9.145, 19.524], [0.519, 3.682, 16.197], [4.601, 5.542, 18.063], [5.62, 5.619, 21.832], [3.091, 2.12, 21.635], [0.699, 0.366, 23.647], [3.091, 5.623, 21.635], [1.077, 0.651, 16.047], [8.389, 3.87, 23.596], [3.003, 5.662, 19.452], [1.845, 5.616, 23.222], [5.948, 3.87, 23.646], [0.37, 9.118, 21.834], [4.261, 7.374, 19.916], [7.094, 5.619, 23.222], [1.844, 2.117, 23.222], [6.974, 7.176, 19.482], [7.094, 2.118, 23.222], [0.699, 3.867, 23.65], [3.14, 3.869, 23.59], [7.204, 6.563, 16.843], [1.749, 7.295, 19.668], [8.341, 2.12, 21.638], [8.553, 7.719, 15.934], [7.213, 8.745, 14.974], [3.141, 7.37, 23.593], [9.757, 7.367, 22.122], [4.508, 3.87, 22.118], [1.746, 3.999, 19.675], [1.262, 9.159, 18.001], [4.248, 3.774, 20.0], [0.272, 3.927, 18.214], [0.369, 5.617, 21.835], [1.646, 5.683, 17.681], [9.152, 8.666, 17.697], [9.562, 7.41, 19.949], [0.368, 2.118, 21.837], [2.368, 2.387, 16.106], [1.451, 2.199, 18.021], [0.248, 5.408, 13.612], [0.701, 7.367, 23.647], [1.846, 9.116, 23.221], [9.757, 3.867, 22.123], [9.12, 0.313, 19.786], [8.39, 7.37, 23.597], [8.39, 0.368, 23.595], [6.564, 9.337, 18.37], [8.165, 8.941, 19.468], [4.508, 0.371, 22.119], [0.387, 7.348, 18.122], [5.619, 9.12, 21.831], [1.61, 0.422, 19.746], [8.341, 5.621, 21.637], [0.274, 7.483, 15.943], [7.249, 3.002, 12.895], [3.894, 2.247, 17.768], [4.161, 0.435, 19.968], [8.837, 5.186, 11.864], [8.538, 6.132, 14.614], [2.826, 4.146, 15.308], [1.105, 9.478, 14.96], [0.63, 3.535, 12.21], [3.442, 2.926, 11.166], [9.517, 3.876, 20.002], [0.358, 0.489, 18.081], [6.337, 4.881, 13.429], [6.395, 3.473, 16.532], [5.184, 0.273, 18.158], [4.932, 9.742, 14.153], [5.674, 0.592, 16.272], [1.316, 5.318, 15.508], [7.656, 1.806, 15.898], [6.305, 1.597, 14.124], [7.03, 4.982, 15.331]]}, "structure_after_r2SCAN": {"cell_angstrom": [10.5, 10.5, 29.0], "elements": "Si Si O O Si O Si O O O O O Si O O O Si O O O O Si O O Si O O O O O Si O O O O O O Si O O Si O O O Si O O O O O O Si O Si O O O Si O Si Si O Si Si Si Si Si O Si O Si O O O O Hf O Hf O O Hf O O Hf Hf Hf O Hf Hf O Hf O O O O O O O O Hf Hf O O O Hf Hf O Hf O O O O O Hf O O Hf Hf O O O Hf O O O O O Hf O O O Hf Hf O O O O Hf Hf Hf O O O O Sc O O O O O Sc Bi O O Sc O O Sc O O Sc Bi O Sc", "tags": "11101100101010010100111100111001100011101110011100100000011110100000011022212222111112112111122221212221221222112112221111211121112221221121212111111111111111111111", "positions_angstrom": [[9.335, 6.01, 13.055], [8.044, 6.034, 10.47], [0.53, 8.817, 11.55], [8.092, 8.083, 7.817], [0.114, 2.509, 9.097], [5.0, 7.875, 15.654], [3.524, 4.917, 7.843], [3.116, 3.634, 6.898], [3.218, 8.726, 10.776], [4.098, 6.416, 5.351], [1.893, 4.966, 11.62], [0.769, 2.7, 5.922], [2.02, 9.414, 11.714], [2.774, 8.664, 6.321], [2.64, 6.227, 7.484], [7.534, 1.343, 9.819], [5.498, 5.743, 5.983], [0.109, 3.635, 10.242], [1.29, 6.825, 5.395], [4.812, 10.078, 5.915], [4.621, 0.509, 10.768], [3.282, 4.568, 10.973], [8.245, 3.611, 14.428], [9.904, 9.524, 13.973], [6.309, 0.128, 6.109], [5.06, 5.32, 7.49], [6.46, 1.878, 18.488], [5.463, 7.528, 13.071], [3.393, 4.722, 9.399], [6.863, 2.955, 7.552], [2.055, 2.389, 6.878], [5.098, 2.22, 9.058], [2.227, 9.48, 13.314], [10.346, 6.828, 7.736], [1.585, 2.335, 8.436], [8.13, 5.674, 8.83], [8.879, 2.133, 11.958], [5.077, 0.911, 14.45], [2.092, 0.287, 10.757], [6.619, 6.899, 5.927], [8.796, 1.017, 10.784], [10.075, 1.126, 9.776], [9.076, 7.325, 10.237], [3.594, 10.123, 8.35], [2.75, 7.057, 6.09], [6.579, 6.397, 10.969], [4.306, 5.524, 11.732], [5.949, 2.919, 11.353], [6.418, 1.572, 5.35], [9.166, 7.465, 5.495], [8.738, 10.057, 11.533], [3.431, 10.082, 6.744], [10.021, 4.987, 5.985], [7.791, 7.989, 6.21], [2.642, 0.963, 6.38], [6.151, 4.342, 5.376], [6.517, 0.387, 7.694], [5.63, 8.542, 14.323], [9.116, 7.554, 12.669], [3.449, 10.173, 9.987], [4.768, 2.134, 10.643], [9.66, 3.036, 7.905], [5.646, 6.148, 12.285], [9.029, 7.041, 8.656], [10.364, 6.546, 6.125], [6.956, 3.012, 5.919], [6.589, 1.735, 8.58], [8.534, 3.008, 5.523], [9.867, 3.431, 6.33], [3.632, 1.598, 14.541], [9.68, 9.057, 12.401], [7.341, 9.453, 5.657], [5.949, 7.498, 23.3], [8.341, 9.247, 21.293], [3.141, 0.498, 23.248], [5.48, 7.668, 17.639], [5.62, 2.248, 21.489], [9.758, 0.494, 21.778], [5.948, 0.499, 23.301], [3.092, 9.249, 21.291], [8.274, 5.819, 19.193], [7.079, 4.245, 19.008], [9.588, 5.749, 17.665], [2.79, 2.231, 19.256], [5.43, 3.738, 17.961], [7.092, 9.247, 22.878], [4.037, 9.225, 17.662], [8.216, 2.373, 19.2], [4.507, 7.498, 21.774], [9.38, 2.39, 17.604], [2.76, 9.266, 19.172], [0.57, 3.782, 15.897], [4.651, 5.66, 17.732], [5.62, 5.747, 21.488], [3.091, 2.249, 21.291], [0.699, 0.495, 23.304], [3.091, 5.751, 21.292], [1.075, 0.793, 15.768], [8.389, 3.999, 23.252], [3.032, 5.78, 19.103], [1.844, 5.745, 22.879], [5.948, 3.999, 23.302], [0.369, 9.247, 21.491], [4.279, 7.504, 19.575], [7.094, 5.747, 22.879], [1.844, 2.246, 22.879], [7.006, 7.325, 19.17], [7.093, 2.247, 22.879], [0.699, 3.996, 23.307], [3.139, 3.998, 23.247], [7.234, 6.798, 16.551], [1.775, 7.428, 19.332], [8.341, 2.249, 21.294], [8.631, 7.913, 15.533], [7.215, 8.862, 14.61], [3.141, 7.498, 23.25], [9.756, 7.496, 21.779], [4.508, 3.999, 21.774], [1.767, 4.12, 19.362], [1.314, 9.266, 17.576], [4.257, 3.901, 19.668], [0.294, 4.046, 17.899], [0.369, 5.746, 21.492], [1.683, 5.784, 17.388], [9.203, 8.818, 17.336], [9.586, 7.542, 19.604], [0.368, 2.246, 21.494], [2.392, 2.509, 15.809], [1.451, 2.316, 17.728], [0.202, 5.252, 13.4], [0.7, 7.496, 23.304], [1.845, 9.245, 22.878], [9.756, 3.996, 21.78], [9.148, 0.444, 19.455], [8.39, 7.498, 23.253], [8.39, 0.496, 23.251], [6.598, 9.486, 18.036], [8.196, 9.077, 19.109], [4.508, 0.499, 21.776], [0.419, 7.452, 17.799], [5.619, 9.249, 21.488], [1.614, 0.512, 19.402], [8.341, 5.75, 21.294], [0.371, 7.515, 15.656], [7.321, 3.236, 12.618], [3.906, 2.356, 17.448], [4.161, 0.554, 19.634], [8.653, 5.16, 11.778], [8.631, 6.135, 14.524], [2.89, 4.272, 15.055], [1.162, 9.478, 14.943], [0.749, 3.366, 12.169], [3.425, 2.928, 11.174], [9.533, 4.003, 19.667], [0.354, 0.612, 17.755], [6.318, 5.072, 13.306], [6.458, 3.549, 16.27], [5.206, 0.408, 17.823], [4.96, 9.929, 13.831], [5.71, 0.753, 15.949], [1.363, 5.429, 15.214], [7.725, 1.901, 15.523], [6.322, 1.779, 13.801], [7.032, 5.126, 15.17]]}, "run_times": ["melt and quench of 2 cells with the learned potential PET-MAD, 64 runs (164 atoms): 3,296 to 5,388 s each on 4 vCPUs (AMD EPYC).", "r²SCAN relaxation, 126 runs (164 atoms): 92 to 1,962 s each on 16 vCPUs (AMD EPYC, Intel Xeon).", "HSE06 single point, 4 runs (164 atoms): 405 to 858 s each on 16 vCPUs (AMD EPYC, Intel Xeon)."]}